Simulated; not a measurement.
{"formula": "Ta3SCl7", "space_group": "Cm", "property": "effective masses", "method": {"name": "r²SCAN+rVV10 without spin–orbit coupling or phonons, as the bare bands' conductivity masses, averaged over each edge's carriers at 300 K", "program": "The DFT code and BoltzTraP2 26.3.1"}, "notes": ["The layers lie in the ab plane.", "A carrier's mass is the harmonic mean over directions.", "The distance to the next band is the least at one k-point, among the states within 0.1 eV of the edge.", "Coordinates of k are in the reciprocal axes of the conventional cell."], "caution": "Some of these results are doubtful; see the notes after them.", "structure": {"cell": {"a": 11.743, "b": 6.776, "c": 8.354, "beta": 133.58}, "sites": [["Ta", "2a", 0, 0, 0], ["Ta", "4b", 0.2081, 0.2068, 0.0022], ["S", "2a", -0.0026, 0, 0.7117], ["Cl", "2a", 0.4347, 0, 0.264], ["Cl", "2a", 0.531, 0, 0.7839], ["Cl", "2a", 0.9135, 0, 0.2205], ["Cl", "4b", 0.1805, 0.2516, 0.26], ["Cl", "4b", 0.2816, 0.2482, 0.7828]], "relaxed_in": "r²SCAN+rVV10", "starting_structure": "a calculated one from the Alexandria database"}, "values": {"electron_mass_mₑ": 3.8, "electron_masses_by_direction_mₑ": {"at 4° from c": 3.2, "along b": 4.0, "at 4° from the normal to the bc plane": 4.4}, "electron_mass_within_layers_mₑ": 3.9, "electron_density_of_states_mass_mₑ": 3.5, "effective_density_of_conduction_states_at_300_K_per_cm3": 1.7e+20, "conduction_bottom_at": "zone-boundary point k = (1, 0, −0.5)", "distance_to_the_next_conduction_band_eV": 0.96, "hole_mass_mₑ": 8.1, "hole_masses_by_direction_mₑ": {"along b": 5.5, "along a": 8.0, "normal to the ab plane": 16}, "hole_mass_within_layers_mₑ": 6.5, "hole_density_of_states_mass_mₑ": 14, "effective_density_of_valence_states_at_300_K_per_cm3": 1.4e+21, "valence_top_at": "near k = (0.28, 0.61, −0.21)", "distance_to_the_next_valence_band_eV": 0.04}, "ground_state": {"method": "r²SCAN+rVV10", "program": "dft", "energy_above_hull_meV_per_atom": 0, "magnetic_order": "none"}, "notes_on_the_results": {"notes": ["The valence band comes within 0.02 eV of its top at the zone-boundary point k = (1, 0, −0.5) too.", "The remaining notes are on the crystal's structure and ground state.", "At its size, the gap in r²SCAN+rVV10 is typically 20 to 40% too narrow, by our tests, and can be under half the real one."], "on_the_method": {"known_error": "We have no test on bands as narrow as its electrons' and holes', whose masses depend strongly on the functional, and whose real carriers often hop as small polarons."}}, "run_times": {"this_property": ["r²SCAN+rVV10 single point with band energies, 4 runs (11 atoms, 45 k-points): from 7 s (bands at 68 k-points) to 34 s (bands at 320 k-points) on 16 vCPUs (Intel Xeon), summing to 92 s.", "r²SCAN+rVV10 single point with band energies (11 atoms, 45 k-points, bands at 1 k-point): 12 s on 4 vCPUs (Intel Xeon).", "BoltzTraP2, band interpolation and Boltzmann transport (11 atoms, 3 bands, 312 irreducible k-points): 3 s on 4 vCPUs (AMD EPYC).", "Together these used 26 vCPU-minutes."]}}